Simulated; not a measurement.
{"series": "interstitial H in a stack of orthorhombic HfO₂(100) on amorphous SiO₂, by its depth at interface 2, orthorhombic HfO₂(100) over amorphous SiO₂", "what_changes": "its depth, and with it the local bonds and strain, and the potential of any built-in field, which in a glass is an accident of this small cell", "about": "These values are gathered from the members' own records, and the series may have further members that aren't given here. A pair of members is compared in the methods that have both. The methods disagree on it if two put it in opposite orders, each by more than any stated margin, and it's otherwise too close to tell if one is within that margin. Signs are counted likewise. A percentage is null where the mean size is within the margin. Agreement between methods doesn't show that they're right.", "quantities": [{"quantity": "the formation energy of charge 0, in eV, with atoms exchanged with their elements", "methods_and_checks": ["Plane-wave PAW DFT, with waves that fade out about a cutoff of 510 eV and end at 561, the one k-point (¼, ¼, ¼) and 0.01 eV of Gaussian smearing. The meta-GGA r²SCAN and the screened hybrid HSE06 each relaxed all the atoms, at a fixed lattice. Each cell is a periodic stack of 200 to 350 atoms or so, and a charge's images are corrected for in a model of layered dielectrics. Each charge has the lowest form that a search found near that site with the charge kept at the defect. Where a level lies outside the stack's gap, one of its charges is only metastable, and may lie several eV over a form that gives its carrier to the bands. A layer's band edges are calculated apart, in the same functional on a k-mesh, and lined up by the potential at its inner atoms. They are the bulk material's, and lack a thin layer's confinement, though a monolayer's are those of the lone sheet. A crystal's have r²SCAN's shift from spin–orbit coupling, which nothing else has, and a glass's lie in the tails of its bands. Against 10 measured levels of dangling bonds at Si and SiC under SiO₂, HSE06 was 0.58 eV off on average (28% of the gap). That failed our check, as it did no better between like cases than predicting no change. On Si its +1/0 levels were on average 0.31 eV too low (28%), and its 0/−1 levels 0.13 eV too high (12%). On SiC those of a C adatom over a second-layer C, which may not be the measured centre, were 2.01 eV too high (62%). Against 46 measured levels of main-group defects in bulk crystals, placed in the middle of such stacks' channels, HSE06 gave a value for 43, and was 0.13 eV off on average (7% of the gap). That missed our marks, but beat predicting no change between like cases. Against 24 measured levels of transition metals placed likewise, HSE06 was 0.18 eV off on average (13% of the gap). That passed our check. Against 9 measured levels in insulators, which are less surely assigned, HSE06 gave a value for 7, and was 0.54 eV off on average (8% of the insulator's calculated gap), mostly too low. That missed our marks, but beat predicting no change between like cases. Against 36 measured valence offsets at insulators, HSE06 was 0.73 eV off on average (36% of their size), mostly too low. That missed our marks, but beat predicting no change between like cases. HSE06's isotropic hyperfine couplings were a median of 22% from 9 measured ones. That missed our marks, but beat predicting no change between like cases."], "members": [{"member": "6.4 Å into the amorphous SiO₂ from interface 1, orthorhombic HfO₂(100) under amorphous SiO₂ (started beside O228)", "note": "Its own record counts from the other face of orthorhombic HfO₂, whose edge differs by -0.06 eV in HSE06. In HSE06's charge 0 the H is no atom or hydride, but still a proton on an anion, and each electron beyond charge +1 lies on the stack's own atoms beside it.", "HSE06": 2.28, "HISS": 2.38}, {"member": "2.8 Å into the amorphous SiO₂ from interface 2, orthorhombic HfO₂(100) over amorphous SiO₂ (started beside O258)", "note": "In charge 0 the atoms ended in different forms in HSE06 and r²SCAN, so part of their difference is one of structure."}, {"member": "1.5 Å into the amorphous SiO₂ from interface 2, orthorhombic HfO₂(100) over amorphous SiO₂ (started beside O230)", "note": "In HSE06's charge 0 the H is no atom or hydride, but still a proton on an anion, and each electron beyond charge +1 lies on the stack's own atoms beside it.", "HSE06": 1.93, "HISS": 2.0, "r²SCAN": 1.89}, {"member": "1.0 Å into the amorphous SiO₂ from interface 2, orthorhombic HfO₂(100) over amorphous SiO₂ (started beside O223)", "note": "In HSE06's charge 0 the H is no atom or hydride, but still a proton on an anion, and each electron beyond charge +1 lies on the stack's own atoms beside it.", "HSE06": 1.07, "HISS": 1.08, "r²SCAN": 1.1}, {"member": "0.8 Å into the amorphous SiO₂ from interface 2, orthorhombic HfO₂(100) over amorphous SiO₂ (started beside O122)", "note": "In HSE06's charge 0 the H is no atom or hydride, but still a proton on an anion, and each electron beyond charge +1 lies on the stack's own atoms beside it.", "HSE06": 2.28, "HISS": 2.33}, {"member": "4.0 Å into the orthorhombic HfO₂ from interface 2, orthorhombic HfO₂(100) over amorphous SiO₂ (started beside O93)", "note": "In HSE06's charge 0 the H is no atom or hydride, but still a proton on an anion, and each electron beyond charge +1 lies on the stack's own atoms beside it.", "HSE06": 2.5, "HISS": 2.6, "r²SCAN": 2.5}, {"member": "4.0 Å into the orthorhombic HfO₂ from interface 2, orthorhombic HfO₂(100) over amorphous SiO₂ (started beside O52)", "note": "In HSE06's charge 0 the H is no atom or hydride, but still a proton on an anion, and each electron beyond charge +1 lies on the stack's own atoms beside it.", "HSE06": 2.5, "HISS": 2.6, "r²SCAN": 2.5}]}, {"quantity": "the level +1/0, in eV over the valence edge of orthorhombic HfO₂", "methods_and_checks": ["Plane-wave PAW DFT, with waves that fade out about a cutoff of 510 eV and end at 561, the one k-point (¼, ¼, ¼) and 0.01 eV of Gaussian smearing. The meta-GGA r²SCAN and the screened hybrid HSE06 each relaxed all the atoms, at a fixed lattice. Each cell is a periodic stack of 200 to 350 atoms or so, and a charge's images are corrected for in a model of layered dielectrics. Each charge has the lowest form that a search found near that site with the charge kept at the defect. Where a level lies outside the stack's gap, one of its charges is only metastable, and may lie several eV over a form that gives its carrier to the bands. A layer's band edges are calculated apart, in the same functional on a k-mesh, and lined up by the potential at its inner atoms. They are the bulk material's, and lack a thin layer's confinement, though a monolayer's are those of the lone sheet. A crystal's have r²SCAN's shift from spin–orbit coupling, which nothing else has, and a glass's lie in the tails of its bands. Against 10 measured levels of dangling bonds at Si and SiC under SiO₂, HSE06 was 0.58 eV off on average (28% of the gap). That failed our check, as it did no better between like cases than predicting no change. On Si its +1/0 levels were on average 0.31 eV too low (28%), and its 0/−1 levels 0.13 eV too high (12%). On SiC those of a C adatom over a second-layer C, which may not be the measured centre, were 2.01 eV too high (62%). Against 46 measured levels of main-group defects in bulk crystals, placed in the middle of such stacks' channels, HSE06 gave a value for 43, and was 0.13 eV off on average (7% of the gap). That missed our marks, but beat predicting no change between like cases. Against 24 measured levels of transition metals placed likewise, HSE06 was 0.18 eV off on average (13% of the gap). That passed our check. Against 9 measured levels in insulators, which are less surely assigned, HSE06 gave a value for 7, and was 0.54 eV off on average (8% of the insulator's calculated gap), mostly too low. That missed our marks, but beat predicting no change between like cases. Against 36 measured valence offsets at insulators, HSE06 was 0.73 eV off on average (36% of their size), mostly too low. That missed our marks, but beat predicting no change between like cases. HSE06's isotropic hyperfine couplings were a median of 22% from 9 measured ones. That missed our marks, but beat predicting no change between like cases."], "members": [{"member": "in charge +1, 6.4 Å into the amorphous SiO₂ from interface 1, orthorhombic HfO₂(100) under amorphous SiO₂; in charge 0, 6.4 Å into the amorphous SiO₂ from interface 1, orthorhombic HfO₂(100) under amorphous SiO₂ (started beside O228)", "note": "In HSE06 these two charges are never the lowest together. Its own record counts from the other face of orthorhombic HfO₂, whose edge differs by -0.06 eV in HSE06. In HSE06's charge 0 the H is no atom or hydride, but still a proton on an anion, and each electron beyond charge +1 lies on the stack's own atoms beside it.", "HSE06": 4.65, "HISS": 5.39, "TASK": 3.74, "r²SCAN": 3.72}, {"member": "in charge +1, 1.4 Å into the amorphous SiO₂ from interface 2, orthorhombic HfO₂(100) over amorphous SiO₂; in charge 0, 2.8 Å into the amorphous SiO₂ from interface 2, orthorhombic HfO₂(100) over amorphous SiO₂ (started beside O258)", "note": "In HSE06 these two charges are never the lowest together. In charge 0 the atoms ended in different forms in HSE06 and r²SCAN, so part of their difference is one of structure.", "TASK": 5.44}, {"member": "in charge +1, 2.1 Å into the amorphous SiO₂ from interface 2, orthorhombic HfO₂(100) over amorphous SiO₂; in charge 0, 1.5 Å into the amorphous SiO₂ from interface 2, orthorhombic HfO₂(100) over amorphous SiO₂ (started beside O230)", "note": "In HSE06 these two charges are never the lowest together. In HSE06's charge 0 the H is no atom or hydride, but still a proton on an anion, and each electron beyond charge +1 lies on the stack's own atoms beside it.", "HSE06": 6.22, "HISS": 6.97, "TASK": 6.1, "r²SCAN": 5.32}, {"member": "in charge +1, 1.4 Å into the amorphous SiO₂ from interface 2, orthorhombic HfO₂(100) over amorphous SiO₂; in charge 0, 0.8 Å into the amorphous SiO₂ from interface 2, orthorhombic HfO₂(100) over amorphous SiO₂ (started beside O122)", "note": "In HSE06 these two charges are never the lowest together. In HSE06's charge 0 the H is no atom or hydride, but still a proton on an anion, and each electron beyond charge +1 lies on the stack's own atoms beside it.", "HSE06": 6.3, "HISS": 7.04, "TASK": 6.01}, {"member": "in charge +1, 1.0 Å into the amorphous SiO₂ from interface 2, orthorhombic HfO₂(100) over amorphous SiO₂; in charge 0, 1.0 Å into the amorphous SiO₂ from interface 2, orthorhombic HfO₂(100) over amorphous SiO₂ (started beside O223)", "note": "In HSE06 these two charges are never the lowest together. In HSE06's charge 0 the H is no atom or hydride, but still a proton on an anion, and each electron beyond charge +1 lies on the stack's own atoms beside it.", "HSE06": 5.5, "HISS": 6.23, "TASK": 5.19, "r²SCAN": 4.69}, {"member": "in charge +1, 4.0 Å into the orthorhombic HfO₂ from interface 2, orthorhombic HfO₂(100) over amorphous SiO₂; in charge 0, 4.0 Å into the orthorhombic HfO₂ from interface 2, orthorhombic HfO₂(100) over amorphous SiO₂ (started beside O93)", "note": "In HSE06 these two charges are never the lowest together. In HSE06's charge 0 the H is no atom or hydride, but still a proton on an anion, and each electron beyond charge +1 lies on the stack's own atoms beside it.", "HSE06": 5.22, "HISS": 5.95, "TASK": 4.94, "r²SCAN": 4.39}, {"member": "in charge +1, 4.0 Å into the orthorhombic HfO₂ from interface 2, orthorhombic HfO₂(100) over amorphous SiO₂; in charge 0, 4.0 Å into the orthorhombic HfO₂ from interface 2, orthorhombic HfO₂(100) over amorphous SiO₂ (started beside O52)", "note": "In HSE06 these two charges are never the lowest together. In HSE06's charge 0 the H is no atom or hydride, but still a proton on an anion, and each electron beyond charge +1 lies on the stack's own atoms beside it.", "HSE06": 5.22, "HISS": 5.95, "TASK": 4.94, "r²SCAN": 4.39}]}, {"quantity": "the formation energy of charge +1, in eV, with atoms exchanged with their elements and the Fermi level at the valence edge of orthorhombic HfO₂", "methods_and_checks": ["Plane-wave PAW DFT, with waves that fade out about a cutoff of 510 eV and end at 561, the one k-point (¼, ¼, ¼) and 0.01 eV of Gaussian smearing. The meta-GGA r²SCAN and the screened hybrid HSE06 each relaxed all the atoms, at a fixed lattice. Each cell is a periodic stack of 200 to 350 atoms or so, and a charge's images are corrected for in a model of layered dielectrics. Each charge has the lowest form that a search found near that site with the charge kept at the defect. Where a level lies outside the stack's gap, one of its charges is only metastable, and may lie several eV over a form that gives its carrier to the bands. A layer's band edges are calculated apart, in the same functional on a k-mesh, and lined up by the potential at its inner atoms. They are the bulk material's, and lack a thin layer's confinement, though a monolayer's are those of the lone sheet. A crystal's have r²SCAN's shift from spin–orbit coupling, which nothing else has, and a glass's lie in the tails of its bands. Against 10 measured levels of dangling bonds at Si and SiC under SiO₂, HSE06 was 0.58 eV off on average (28% of the gap). That failed our check, as it did no better between like cases than predicting no change. On Si its +1/0 levels were on average 0.31 eV too low (28%), and its 0/−1 levels 0.13 eV too high (12%). On SiC those of a C adatom over a second-layer C, which may not be the measured centre, were 2.01 eV too high (62%). Against 46 measured levels of main-group defects in bulk crystals, placed in the middle of such stacks' channels, HSE06 gave a value for 43, and was 0.13 eV off on average (7% of the gap). That missed our marks, but beat predicting no change between like cases. Against 24 measured levels of transition metals placed likewise, HSE06 was 0.18 eV off on average (13% of the gap). That passed our check. Against 9 measured levels in insulators, which are less surely assigned, HSE06 gave a value for 7, and was 0.54 eV off on average (8% of the insulator's calculated gap), mostly too low. That missed our marks, but beat predicting no change between like cases. Against 36 measured valence offsets at insulators, HSE06 was 0.73 eV off on average (36% of their size), mostly too low. That missed our marks, but beat predicting no change between like cases. HSE06's isotropic hyperfine couplings were a median of 22% from 9 measured ones. That missed our marks, but beat predicting no change between like cases."], "members": [{"member": "6.4 Å into the amorphous SiO₂ from interface 1, orthorhombic HfO₂(100) under amorphous SiO₂ (started beside O228)", "note": "Its own record counts from the other face of orthorhombic HfO₂, whose edge differs by -0.06 eV in HSE06. In HSE06's charge 0 the H is no atom or hydride, but still a proton on an anion, and each electron beyond charge +1 lies on the stack's own atoms beside it.", "HISS": -3.01, "r²SCAN": -1.53}, {"member": "2.1 Å into the amorphous SiO₂ from interface 2, orthorhombic HfO₂(100) over amorphous SiO₂ (started beside O230)", "note": "In HSE06's charge 0 the H is no atom or hydride, but still a proton on an anion, and each electron beyond charge +1 lies on the stack's own atoms beside it.", "HSE06": -4.3, "HISS": -4.97, "r²SCAN": -3.43}, {"member": "1.4 Å into the amorphous SiO₂ from interface 2, orthorhombic HfO₂(100) over amorphous SiO₂ (started beside O258)", "note": "In charge 0 the atoms ended in different forms in HSE06 and r²SCAN, so part of their difference is one of structure.", "HSE06": -4.01, "HISS": -4.72}, {"member": "1.4 Å into the amorphous SiO₂ from interface 2, orthorhombic HfO₂(100) over amorphous SiO₂ (started beside O122)", "note": "In HSE06's charge 0 the H is no atom or hydride, but still a proton on an anion, and each electron beyond charge +1 lies on the stack's own atoms beside it.", "HSE06": -4.02, "HISS": -4.72}, {"member": "1.0 Å into the amorphous SiO₂ from interface 2, orthorhombic HfO₂(100) over amorphous SiO₂ (started beside O223)", "note": "In HSE06's charge 0 the H is no atom or hydride, but still a proton on an anion, and each electron beyond charge +1 lies on the stack's own atoms beside it.", "HSE06": -4.43, "HISS": -5.15, "r²SCAN": -3.59}, {"member": "4.0 Å into the orthorhombic HfO₂ from interface 2, orthorhombic HfO₂(100) over amorphous SiO₂ (started beside O93)", "note": "In HSE06's charge 0 the H is no atom or hydride, but still a proton on an anion, and each electron beyond charge +1 lies on the stack's own atoms beside it.", "HSE06": -2.72, "HISS": -3.35, "r²SCAN": -1.89}, {"member": "4.0 Å into the orthorhombic HfO₂ from interface 2, orthorhombic HfO₂(100) over amorphous SiO₂ (started beside O52)", "note": "In HSE06's charge 0 the H is no atom or hydride, but still a proton on an anion, and each electron beyond charge +1 lies on the stack's own atoms beside it.", "HSE06": -2.72, "HISS": -3.35, "r²SCAN": -1.89}]}, {"quantity": "the level 0/−1, in eV over the valence edge of orthorhombic HfO₂", "methods_and_checks": ["Plane-wave PAW DFT, with waves that fade out about a cutoff of 510 eV and end at 561, the one k-point (¼, ¼, ¼) and 0.01 eV of Gaussian smearing. The meta-GGA r²SCAN and the screened hybrid HSE06 each relaxed all the atoms, at a fixed lattice. Each cell is a periodic stack of 200 to 350 atoms or so, and a charge's images are corrected for in a model of layered dielectrics. Each charge has the lowest form that a search found near that site with the charge kept at the defect. Where a level lies outside the stack's gap, one of its charges is only metastable, and may lie several eV over a form that gives its carrier to the bands. A layer's band edges are calculated apart, in the same functional on a k-mesh, and lined up by the potential at its inner atoms. They are the bulk material's, and lack a thin layer's confinement, though a monolayer's are those of the lone sheet. A crystal's have r²SCAN's shift from spin–orbit coupling, which nothing else has, and a glass's lie in the tails of its bands. Against 10 measured levels of dangling bonds at Si and SiC under SiO₂, HSE06 was 0.58 eV off on average (28% of the gap). That failed our check, as it did no better between like cases than predicting no change. On Si its +1/0 levels were on average 0.31 eV too low (28%), and its 0/−1 levels 0.13 eV too high (12%). On SiC those of a C adatom over a second-layer C, which may not be the measured centre, were 2.01 eV too high (62%). Against 46 measured levels of main-group defects in bulk crystals, placed in the middle of such stacks' channels, HSE06 gave a value for 43, and was 0.13 eV off on average (7% of the gap). That missed our marks, but beat predicting no change between like cases. Against 24 measured levels of transition metals placed likewise, HSE06 was 0.18 eV off on average (13% of the gap). That passed our check. Against 9 measured levels in insulators, which are less surely assigned, HSE06 gave a value for 7, and was 0.54 eV off on average (8% of the insulator's calculated gap), mostly too low. That missed our marks, but beat predicting no change between like cases. Against 36 measured valence offsets at insulators, HSE06 was 0.73 eV off on average (36% of their size), mostly too low. That missed our marks, but beat predicting no change between like cases. HSE06's isotropic hyperfine couplings were a median of 22% from 9 measured ones. That missed our marks, but beat predicting no change between like cases."], "members": [{"member": "in charge 0, 6.4 Å into the amorphous SiO₂ from interface 1, orthorhombic HfO₂(100) under amorphous SiO₂; in charge −1, 4.8 Å into the amorphous SiO₂ from interface 2, orthorhombic HfO₂(100) over amorphous SiO₂ (started beside O228)", "note": "In HSE06 these two charges are never the lowest together. Its own record counts from the other face of orthorhombic HfO₂, whose edge differs by -0.06 eV in HSE06. In HSE06's charge 0 the H is no atom or hydride, but still a proton on an anion, and each electron beyond charge +1 lies on the stack's own atoms beside it.", "HSE06": 3.67, "HISS": 4.42, "TASK": 3.25, "r²SCAN": 2.86}, {"member": "in charge 0, 2.8 Å into the amorphous SiO₂ from interface 2, orthorhombic HfO₂(100) over amorphous SiO₂; in charge −1, 0.4 Å into the amorphous SiO₂ from interface 2, orthorhombic HfO₂(100) over amorphous SiO₂ (started beside O258)", "note": "In HSE06 these two charges are never the lowest together. In charge 0 the atoms ended in different forms in HSE06 and r²SCAN, so part of their difference is one of structure."}, {"member": "in charge 0, 1.5 Å into the amorphous SiO₂ from interface 2, orthorhombic HfO₂(100) over amorphous SiO₂; in charge −1, 0.4 Å into the amorphous SiO₂ from interface 2, orthorhombic HfO₂(100) over amorphous SiO₂ (started beside O230)", "note": "In HSE06 these two charges are never the lowest together. In HSE06's charge 0 the H is no atom or hydride, but still a proton on an anion, and each electron beyond charge +1 lies on the stack's own atoms beside it.", "HSE06": 2.72, "HISS": 3.32, "TASK": 1.86, "r²SCAN": 1.91}, {"member": "in charge 0, 1.0 Å into the amorphous SiO₂ from interface 2, orthorhombic HfO₂(100) over amorphous SiO₂; in charge −1, 0.4 Å into the amorphous SiO₂ from interface 2, orthorhombic HfO₂(100) over amorphous SiO₂ (started beside O223)", "note": "In HSE06 these two charges are never the lowest together. In HSE06's charge 0 the H is no atom or hydride, but still a proton on an anion, and each electron beyond charge +1 lies on the stack's own atoms beside it.", "HSE06": 3.58, "HISS": 4.24, "TASK": 2.98, "r²SCAN": 2.7}, {"member": "in charge 0, 0.8 Å into the amorphous SiO₂ from interface 2, orthorhombic HfO₂(100) over amorphous SiO₂; in charge −1, 1.1 Å into the orthorhombic HfO₂ from interface 2, orthorhombic HfO₂(100) over amorphous SiO₂ (started beside O122)", "note": "In HSE06 these two charges are never the lowest together. In HSE06's charge 0 the H is no atom or hydride, but still a proton on an anion, and each electron beyond charge +1 lies on the stack's own atoms beside it.", "HISS": 3.86, "TASK": 2.16}, {"member": "in charge 0, 4.0 Å into the orthorhombic HfO₂ from interface 2, orthorhombic HfO₂(100) over amorphous SiO₂; in charge −1, 3.4 Å into the orthorhombic HfO₂ from interface 2, orthorhombic HfO₂(100) over amorphous SiO₂ (started beside O93)", "note": "In HSE06 these two charges are never the lowest together. In HSE06's charge 0 the H is no atom or hydride, but still a proton on an anion, and each electron beyond charge +1 lies on the stack's own atoms beside it.", "HSE06": 2.76, "HISS": 3.35, "TASK": 2.18, "r²SCAN": 1.94}, {"member": "in charge 0, 4.0 Å into the orthorhombic HfO₂ from interface 2, orthorhombic HfO₂(100) over amorphous SiO₂; in charge −1, 3.5 Å into the orthorhombic HfO₂ from interface 2, orthorhombic HfO₂(100) over amorphous SiO₂ (started beside O52)", "note": "In HSE06 these two charges are never the lowest together. In HSE06's charge 0 the H is no atom or hydride, but still a proton on an anion, and each electron beyond charge +1 lies on the stack's own atoms beside it.", "HSE06": 2.35, "HISS": 2.92, "TASK": 1.67, "r²SCAN": 1.53}]}, {"quantity": "the level +1/−1, in eV over the valence edge of orthorhombic HfO₂", "methods_and_checks": ["Plane-wave PAW DFT, with waves that fade out about a cutoff of 510 eV and end at 561, the one k-point (¼, ¼, ¼) and 0.01 eV of Gaussian smearing. The meta-GGA r²SCAN and the screened hybrid HSE06 each relaxed all the atoms, at a fixed lattice. Each cell is a periodic stack of 200 to 350 atoms or so, and a charge's images are corrected for in a model of layered dielectrics. Each charge has the lowest form that a search found near that site with the charge kept at the defect. Where a level lies outside the stack's gap, one of its charges is only metastable, and may lie several eV over a form that gives its carrier to the bands. A layer's band edges are calculated apart, in the same functional on a k-mesh, and lined up by the potential at its inner atoms. They are the bulk material's, and lack a thin layer's confinement, though a monolayer's are those of the lone sheet. A crystal's have r²SCAN's shift from spin–orbit coupling, which nothing else has, and a glass's lie in the tails of its bands. Against 10 measured levels of dangling bonds at Si and SiC under SiO₂, HSE06 was 0.58 eV off on average (28% of the gap). That failed our check, as it did no better between like cases than predicting no change. On Si its +1/0 levels were on average 0.31 eV too low (28%), and its 0/−1 levels 0.13 eV too high (12%). On SiC those of a C adatom over a second-layer C, which may not be the measured centre, were 2.01 eV too high (62%). Against 46 measured levels of main-group defects in bulk crystals, placed in the middle of such stacks' channels, HSE06 gave a value for 43, and was 0.13 eV off on average (7% of the gap). That missed our marks, but beat predicting no change between like cases. Against 24 measured levels of transition metals placed likewise, HSE06 was 0.18 eV off on average (13% of the gap). That passed our check. Against 9 measured levels in insulators, which are less surely assigned, HSE06 gave a value for 7, and was 0.54 eV off on average (8% of the insulator's calculated gap), mostly too low. That missed our marks, but beat predicting no change between like cases. Against 36 measured valence offsets at insulators, HSE06 was 0.73 eV off on average (36% of their size), mostly too low. That missed our marks, but beat predicting no change between like cases. HSE06's isotropic hyperfine couplings were a median of 22% from 9 measured ones. That missed our marks, but beat predicting no change between like cases."], "members": [{"member": "in charge +1, 6.4 Å into the amorphous SiO₂ from interface 1, orthorhombic HfO₂(100) under amorphous SiO₂; in charge −1, 4.8 Å into the amorphous SiO₂ from interface 2, orthorhombic HfO₂(100) over amorphous SiO₂ (started beside O228)", "note": "Its own record counts from the other face of orthorhombic HfO₂, whose edge differs by -0.06 eV in HSE06. In HSE06's charge 0 the H is no atom or hydride, but still a proton on an anion, and each electron beyond charge +1 lies on the stack's own atoms beside it.", "HSE06": 4.16, "HISS": 4.9, "TASK": 3.5, "r²SCAN": 3.29}, {"member": "in charge +1, 2.1 Å into the amorphous SiO₂ from interface 2, orthorhombic HfO₂(100) over amorphous SiO₂; in charge −1, 0.4 Å into the amorphous SiO₂ from interface 2, orthorhombic HfO₂(100) over amorphous SiO₂ (started beside O230)", "note": "In HSE06's charge 0 the H is no atom or hydride, but still a proton on an anion, and each electron beyond charge +1 lies on the stack's own atoms beside it.", "HSE06": 4.47, "HISS": 5.15, "TASK": 3.98, "r²SCAN": 3.62}, {"member": "in charge +1, 1.4 Å into the amorphous SiO₂ from interface 2, orthorhombic HfO₂(100) over amorphous SiO₂; in charge −1, 0.4 Å into the amorphous SiO₂ from interface 2, orthorhombic HfO₂(100) over amorphous SiO₂ (started beside O258)", "note": "In charge 0 the atoms ended in different forms in HSE06 and r²SCAN, so part of their difference is one of structure.", "HSE06": 4.33, "HISS": 5.02, "TASK": 3.76, "r²SCAN": 3.49}, {"member": "in charge +1, 1.0 Å into the amorphous SiO₂ from interface 2, orthorhombic HfO₂(100) over amorphous SiO₂; in charge −1, 0.4 Å into the amorphous SiO₂ from interface 2, orthorhombic HfO₂(100) over amorphous SiO₂ (started beside O223)", "note": "In HSE06's charge 0 the H is no atom or hydride, but still a proton on an anion, and each electron beyond charge +1 lies on the stack's own atoms beside it.", "HSE06": 4.54, "HISS": 5.24, "TASK": 4.08, "r²SCAN": 3.69}, {"member": "in charge +1, 1.4 Å into the amorphous SiO₂ from interface 2, orthorhombic HfO₂(100) over amorphous SiO₂; in charge −1, 1.1 Å into the orthorhombic HfO₂ from interface 2, orthorhombic HfO₂(100) over amorphous SiO₂ (started beside O122)", "note": "In HSE06's charge 0 the H is no atom or hydride, but still a proton on an anion, and each electron beyond charge +1 lies on the stack's own atoms beside it.", "HSE06": 4.74, "HISS": 5.45, "TASK": 4.09, "r²SCAN": 3.87}, {"member": "in charge +1, 4.0 Å into the orthorhombic HfO₂ from interface 2, orthorhombic HfO₂(100) over amorphous SiO₂; in charge −1, 3.4 Å into the orthorhombic HfO₂ from interface 2, orthorhombic HfO₂(100) over amorphous SiO₂ (started beside O93)", "note": "In HSE06's charge 0 the H is no atom or hydride, but still a proton on an anion, and each electron beyond charge +1 lies on the stack's own atoms beside it.", "HSE06": 3.99, "HISS": 4.65, "TASK": 3.56}, {"member": "in charge +1, 4.0 Å into the orthorhombic HfO₂ from interface 2, orthorhombic HfO₂(100) over amorphous SiO₂; in charge −1, 3.5 Å into the orthorhombic HfO₂ from interface 2, orthorhombic HfO₂(100) over amorphous SiO₂ (started beside O52)", "note": "In HSE06's charge 0 the H is no atom or hydride, but still a proton on an anion, and each electron beyond charge +1 lies on the stack's own atoms beside it.", "HSE06": 3.78, "HISS": 4.44, "TASK": 3.3, "r²SCAN": 2.96}]}, {"quantity": "the formation energy of charge −1, in eV, with atoms exchanged with their elements and the Fermi level at the valence edge of orthorhombic HfO₂", "methods_and_checks": ["Plane-wave PAW DFT, with waves that fade out about a cutoff of 510 eV and end at 561, the one k-point (¼, ¼, ¼) and 0.01 eV of Gaussian smearing. The meta-GGA r²SCAN and the screened hybrid HSE06 each relaxed all the atoms, at a fixed lattice. Each cell is a periodic stack of 200 to 350 atoms or so, and a charge's images are corrected for in a model of layered dielectrics. Each charge has the lowest form that a search found near that site with the charge kept at the defect. Where a level lies outside the stack's gap, one of its charges is only metastable, and may lie several eV over a form that gives its carrier to the bands. A layer's band edges are calculated apart, in the same functional on a k-mesh, and lined up by the potential at its inner atoms. They are the bulk material's, and lack a thin layer's confinement, though a monolayer's are those of the lone sheet. A crystal's have r²SCAN's shift from spin–orbit coupling, which nothing else has, and a glass's lie in the tails of its bands. Against 10 measured levels of dangling bonds at Si and SiC under SiO₂, HSE06 was 0.58 eV off on average (28% of the gap). That failed our check, as it did no better between like cases than predicting no change. On Si its +1/0 levels were on average 0.31 eV too low (28%), and its 0/−1 levels 0.13 eV too high (12%). On SiC those of a C adatom over a second-layer C, which may not be the measured centre, were 2.01 eV too high (62%). Against 46 measured levels of main-group defects in bulk crystals, placed in the middle of such stacks' channels, HSE06 gave a value for 43, and was 0.13 eV off on average (7% of the gap). That missed our marks, but beat predicting no change between like cases. Against 24 measured levels of transition metals placed likewise, HSE06 was 0.18 eV off on average (13% of the gap). That passed our check. Against 9 measured levels in insulators, which are less surely assigned, HSE06 gave a value for 7, and was 0.54 eV off on average (8% of the insulator's calculated gap), mostly too low. That missed our marks, but beat predicting no change between like cases. Against 36 measured valence offsets at insulators, HSE06 was 0.73 eV off on average (36% of their size), mostly too low. That missed our marks, but beat predicting no change between like cases. HSE06's isotropic hyperfine couplings were a median of 22% from 9 measured ones. That missed our marks, but beat predicting no change between like cases."], "members": [{"member": "4.8 Å into the amorphous SiO₂ from interface 2, orthorhombic HfO₂(100) over amorphous SiO₂ (started beside O228)", "note": "Its own record counts from the other face of orthorhombic HfO₂, whose edge differs by -0.06 eV in HSE06. In HSE06's charge 0 the H is no atom or hydride, but still a proton on an anion, and each electron beyond charge +1 lies on the stack's own atoms beside it.", "HSE06": 5.96, "HISS": 6.8, "r²SCAN": 5.06}, {"member": "0.4 Å into the amorphous SiO₂ from interface 2, orthorhombic HfO₂(100) over amorphous SiO₂ (started beside O258)", "note": "In charge 0 the atoms ended in different forms in HSE06 and r²SCAN, so part of their difference is one of structure.", "HSE06": 4.64, "HISS": 5.32, "r²SCAN": 3.8}, {"member": "0.4 Å into the amorphous SiO₂ from interface 2, orthorhombic HfO₂(100) over amorphous SiO₂ (started beside O230)", "note": "In HSE06's charge 0 the H is no atom or hydride, but still a proton on an anion, and each electron beyond charge +1 lies on the stack's own atoms beside it.", "HSE06": 4.64, "HISS": 5.32, "r²SCAN": 3.8}, {"member": "0.4 Å into the amorphous SiO₂ from interface 2, orthorhombic HfO₂(100) over amorphous SiO₂ (started beside O223)", "note": "In HSE06's charge 0 the H is no atom or hydride, but still a proton on an anion, and each electron beyond charge +1 lies on the stack's own atoms beside it.", "HSE06": 4.64, "HISS": 5.32, "r²SCAN": 3.8}, {"member": "1.1 Å into the orthorhombic HfO₂ from interface 2, orthorhombic HfO₂(100) over amorphous SiO₂ (started beside O122)", "note": "In HSE06's charge 0 the H is no atom or hydride, but still a proton on an anion, and each electron beyond charge +1 lies on the stack's own atoms beside it.", "HSE06": 5.46, "HISS": 6.19, "r²SCAN": 4.57}, {"member": "3.4 Å into the orthorhombic HfO₂ from interface 2, orthorhombic HfO₂(100) over amorphous SiO₂ (started beside O93)", "note": "In HSE06's charge 0 the H is no atom or hydride, but still a proton on an anion, and each electron beyond charge +1 lies on the stack's own atoms beside it.", "HSE06": 5.26, "HISS": 5.95, "r²SCAN": 4.44}, {"member": "3.5 Å into the orthorhombic HfO₂ from interface 2, orthorhombic HfO₂(100) over amorphous SiO₂ (started beside O52)", "note": "In HSE06's charge 0 the H is no atom or hydride, but still a proton on an anion, and each electron beyond charge +1 lies on the stack's own atoms beside it.", "HSE06": 4.85, "HISS": 5.52, "r²SCAN": 4.03}], "agreement": {"margin": 0.05, "all methods": {"on_each_member's_sign": {"agree": 7, "disagree": 0}, "on_each_pair's_order": {"agree": 18, "disagree": 0, "too_close_to_tell": 3}}, "HISS against HSE06": {"on_each_member's_sign": {"agree": 7, "disagree": 0}, "on_each_pair's_order": {"agree": 18, "disagree": 0, "too_close_to_tell": 3}, "mean_difference": 0.71, "mean_absolute_difference_as_percent_of_the_mean_size": 14.0, "mean_absolute_difference_in_changes_between_members_as_percent_of_their_mean_size": 10.0}, "r²SCAN against HSE06": {"on_each_member's_sign": {"agree": 7, "disagree": 0}, "on_each_pair's_order": {"agree": 18, "disagree": 0, "too_close_to_tell": 3}, "mean_difference": -0.85, "mean_absolute_difference_as_percent_of_the_mean_size": 16.8, "mean_absolute_difference_in_changes_between_members_as_percent_of_their_mean_size": 6.1}}}]}